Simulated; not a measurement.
{"formula": "K2RuO3(OH)2", "space_group": "P2_12_12_1", "property": "relaxed structure and formation energy", "method": {"name": "r²SCAN", "program": "dft", "known_error": "On oxides and halides in our tests, it missed measured formation enthalpies by 0.07 eV per atom and volumes by 1% on average. Its competing phases and elements may have used one too. Put on one zero, their energies agreed within 0.13 meV per atom in nine of ten, but about one magnetic run in fifty ended in another state."}, "notes": ["The hull is built from a list of measured and predicted phases of these elements, in the same method. Most of those were relaxed by a learned potential and then loosely by DFT, which in a few left the potential's cell as it was.", "In our tests the cohesive energies of 22 transition metals missed by 0.4 eV per atom on average, and a compound carries its elements' errors in proportion.", "The formation energy leaves out zero-point energy, which matters with so much hydrogen.", "A label such as K1 counts that element's sites, in the structure's order.", "The formation energy is relative to bcc K, hcp Ru, O₂ molecules and H₂ molecules.", "Our list of phases has no other structure of this formula, so none was compared.", "The calculation leaves out spin–orbit coupling, which is strong on Ru, and can change or remove the moments, and with them the order and any gap.", "r²SCAN can choose the wrong magnetic order, or give one to a crystal that really has none."], "caution": "Some of these results are doubtful; see the notes after them.", "values": {"formation_energy_eV_per_atom": -1.387, "energy_above_hull_meV_per_atom": 0, "cohesive_energy_eV_per_atom": 4.07, "band_gap_eV": 1.57, "gap_is_direct": false, "least_direct_gap_eV": 1.59, "density_g_per_cm3": 3.1, "volume_Å3_per_atom": 14.0, "magnetic_order": "antiferromagnetic", "kind_of_order_is_decided_in_this_method": true, "net_moment_μB_per_formula_unit": 0.0, "dimensions_of_bonding": 3, "is_polar": false, "nearest_neighbours_Å": {"O–H": 0.97, "Ru–O": 1.74, "K–O": 2.64}, "neighbours": {"K1 and K2": "8 O at 2.64 to 3.17 Å [more O from 3.47 Å]", "Ru": "5 O (3 at 1.74 to 1.77 and 2 at 2.02 to 2.04 Å) [RuO₅ trigonal bipyramid]", "O1": "1 H at 0.98 Å, 1 Ru at 2.02 Å and 4 K at 2.67 to 3.17 Å", "O2": "1 Ru at 1.74 Å and 3 K (1 at 2.65, 1 at 2.72 and 1 at 3.06 Å)", "O3": "1 Ru at 1.77 Å and 3 K (1 at 2.81, 1 at 2.89 and 1 at 3.02 Å)", "O4": "1 H at 0.97 Å, 1 Ru at 2.04 Å and 2 K at 2.71 and 2.78 Å", "O5": "1 Ru at 1.76 Å and 4 K at 2.64 to 3.05 Å", "H1 and H2": "1 O at 0.97 to 0.98 Å, facing 1 O at 1.82 to 1.88 Å (O–H···O 166 to 167°)"}, "shortest_distances_of_other_pairs_Å": {"K–Ru": 3.39, "K–K": 3.71}, "lowest_mixture_of_other_formulas": [{"formula": "K2RuO4", "space_group": "P2_1/c", "share_of_atoms": 0.7, "formation_energy_eV_per_atom": -1.506, "structure_is_by_analogy": true}, {"formula": "H2O", "space_group": "Cmc2_1", "share_of_atoms": 0.3, "formation_energy_eV_per_atom": -1.045, "structure_is_from": "the Materials Project"}], "energy_above_that_mixture_meV_per_atom": -19}, "measured": ["Measured at an unlisted temperature: a = 6.699 Å, b = 8.031 Å and c = 10.616 Å (Fischer and Hoppe, Zeitschrift für anorganische und allgemeine Chemie 601, 41, 1991; COD 1536961). The relaxed volume is 1.9% smaller. In the measured cell, the relaxed fractional coordinates put every atom but H within 0.06 Å of its measured place, and every H within 0.22 Å. A measured place of H is often rough, above all where it was found with X-rays, which hardly see H and put it too near the atom that it is bonded to.", "Measured: volume 14.28 Å³/atom (diffraction)."], "structure": {"cell": {"a": 6.733, "b": 7.957, "c": 10.454}, "sites": [["K", "4a", 0.0386, 0.2395, 0.1895], ["K", "4a", 0.1328, 0.896, 0.9576], ["Ru", "4a", 0.0933, 0.4372, 0.8803], ["O", "4a", 0.0212, 0.5399, 0.0509], ["O", "4a", 0.1351, 0.238, 0.9442], ["O", "4a", 0.1453, 0.9896, 0.6778], ["O", "4a", 0.1728, 0.3431, 0.7057], ["O", "4a", 0.2024, 0.4253, 0.3705], ["H", "4a", 0.1434, 0.5736, 0.0949], ["H", "4a", 0.1514, 0.222, 0.7079]], "relaxed_in": "r²SCAN", "before_relaxation": {"source": "a measured one from the Crystallography Open Database", "space_group": "P2_12_12_1", "cell": {"a": 6.699, "b": 8.031, "c": 10.616}, "sites": [["K", "4a", 0.0408, 0.244, 0.1905], ["K", "4a", 0.1281, 0.899, 0.957], ["Ru", "4a", 0.0915, 0.4385, 0.8818], ["O", "4a", 0.018, 0.5405, 0.0505], ["O", "4a", 0.1326, 0.2422, 0.9459], ["O", "4a", 0.1464, 0.9911, 0.6778], ["O", "4a", 0.1722, 0.3458, 0.71], ["O", "4a", 0.2037, 0.4247, 0.3727], ["H", "4a", 0.1123, 0.5701, 0.0922], ["H", "4a", 0.1304, 0.2374, 0.7064]]}}, "notes_on_the_results": {"notes": ["DFT reaches this structure both by itself and after a learned potential has taken the relaxation's first steps. No distortion of lower symmetry was looked for, except any that an order of spins or orbitals brings, so the crystal may be unstable against one.", "The lowest orders that were compared lie within 1 meV per magnetic atom of each other, so in this method the crystal would order only below about 10 K, if at all, unless other pairs of spins couple more strongly.", "The relaxed crystal is itself among the listed phases, one from the Materials Project, and the Materials Project or the COD lists a sample in its space group.", "The band gap is indirect, from the zone-boundary point k = (0.5, 0, 0) to the zone-boundary point k = (0, 0, 0.5). The least direct gap lies at Γ. Here k is in the reciprocal axes of the conventional cell.", "Without a U, the gap in r²SCAN of a compound with moments on an open d shell can be several times too narrow."]}, "run_times": {"relaxation_and_ground_state": ["The learned potential PET-MAD, first guess at the structure, which DFT may not use (40 atoms): 26 s on 4 vCPUs (AMD EPYC).", "r²SCAN single point, 19 runs (spin-polarised): from 16 s (40 atoms, 24 k-points, light settings) to 86 s (40 atoms, 72 k-points) on 16 vCPUs (AMD EPYC), summing to 10 min.", "r²SCAN single point (40 atoms, 24 k-points, light settings): 29 s on 4 vCPUs (AMD EPYC).", "r²SCAN relaxation, 2 runs (40 atoms, spin-polarised): 44 s (12 k-points, 8 steps) and 54 s (24 k-points, 7 steps) on 16 vCPUs (AMD EPYC).", "r²SCAN single point with band energies, 2 runs (40 atoms, 72 k-points, spin-polarised): 98 s (bands at 55 k-points) and 1.7 min (bands at 36 k-points) on 16 vCPUs (AMD EPYC).", "Together these used 4.2 vCPU-hours."]}}